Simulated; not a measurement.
{"formula": "PbFePuO6", "space_group": "P-31c", "property": "effective masses", "method": {"name": "r²SCAN+U without spin–orbit coupling or phonons, as the bare bands' conductivity masses, averaged over each edge's carriers at 300 K", "program": "The DFT code and BoltzTraP2 26.3.1", "known_error": "We have no test on magnets or on bands as narrow as its electrons', whose masses depend strongly on the functional and the U, and whose real carriers often hop as small polarons."}, "notes": ["A carrier's mass is the harmonic mean over directions.", "The distance to the next band is the least at one k-point, among the states within 0.1 eV of the edge.", "The masses are averaged over magnetic domains.", "The moments are held in their order, which a real crystal may have lost at 300 K. Another order, even of nearly the same energy, can halve or double a heavy mass.", "These masses can depend strongly on the U, and with the same U two codes differed by a quarter in one of our tests. Real carriers in such a crystal may hop as small polarons, which are left out.", "In reality an actinide's 5f bands are much changed by spin–orbit coupling and by correlation, which are left out, so the figures for any edge that is made of them are only a rough guide.", "The remaining notes are on the crystal's structure and ground state.", "A partly filled 5f shell has several states in r²SCAN, and a calculation can end in one that is up to 0.1 eV per atom above the lowest, with another gap and another ranking of the magnetic orders.", "r²SCAN puts the filled 5f levels of plutonium too high and the empty ones too low, so the real gap may be much wider than r²SCAN's, as it was by 1.5 to 2 eV in our tests of three dioxides.", "With spin–orbit coupling a gap in r²SCAN+U is usually too narrow, so it needn't be nearer the real one than the gap without.", "r²SCAN+U can choose the wrong magnetic order, or give one to a crystal that really has none."], "caution": "Some of these results are doubtful; see the notes after them.", "values": {"electron_mass_mₑ": 7.7, "electron_masses_by_direction_mₑ": {"in the ab plane": 12, "along c": 4.5}, "electron_density_of_states_mass_mₑ": 5.2, "effective_density_of_conduction_states_at_300_K_per_cm3": 3e+20, "distance_to_the_next_conduction_band_of_its_spin_eV": 0.0, "hole_mass_mₑ": 2.9, "hole_masses_by_direction_mₑ": {"in the ab plane": 6.2, "along c": 1.4}, "hole_density_of_states_mass_mₑ": 5.0, "effective_density_of_valence_states_at_300_K_per_cm3": 2.8e+20, "distance_to_the_next_valence_band_of_its_spin_eV": 0.0}, "structure": {"cell": {"a": 5.349, "c": 10.675}, "sites": [["Pb", "2b", 0, 0, 0], ["Fe", "2c", "1/3", "2/3", 0.25], ["Pu", "2d", "2/3", "1/3", 0.25], ["O", "12i", 0.0039, 0.3708, 0.6477]], "relaxed_in": "r²SCAN+U (U = 2.5 eV on Fe)", "starting_structure": "a calculated one from the Alexandria database"}, "ground_state": {"method": "r²SCAN+U", "program": "dft", "energy_above_hull_meV_per_atom": 86, "magnetic_order": "antiferromagnetic"}, "notes_on_the_results": {"notes": ["The gap of these bands, 1.14 eV, is well under HSE06's, 2.06, so their edges may be other states than the real ones, or have other shapes.", "The magnetic cell is twice as large as the crystal's primitive cell. That folds the bands, so the next band can be the same one, brought from another wavevector.", "The remaining notes are on the crystal's structure and ground state.", "The ground state's moments on plutonium are the spins alone, without the orbital moments that spin–orbit coupling brings. The real moments on plutonium, and their order, may be quite different, or they may vanish.", "The ground state's band edges weren't searched for again with spin–orbit coupling, so its gap with that may be too wide."]}, "run_times": {"this_property": ["r²SCAN+U single point with band energies, 9 runs (36 atoms, 96 k-points, spin-polarised): from 2.3 min (bands at 1 k-point) to 9.2 min (bands at 160 k-points) on 16 vCPUs (Intel Xeon), summing to 53 min.", "BoltzTraP2, band interpolation and Boltzmann transport (36 atoms, 32 bands, 611 irreducible k-points): 18 s on 4 vCPUs (AMD EPYC).", "Together these used 14 vCPU-hours."]}}